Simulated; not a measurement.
{"formula": "FeGeAsO", "space_group": "P4/nmm", "property": "altermagnetism and spin splitting", "method": {"name": "r²SCAN+rVV10", "program": "dft", "known_error": "Its classing of a given order agreed with a second analysis for all 137 antiferromagnets in our tests, so it is as sure as the calculated order and structure."}, "notes": ["These values belong to the calculated collinear order, which may well not be the real one, and another order would have others.", "In the calculated order, spins are opposed in half of the Fe–Fe pairs at 2.91 Å and in all at 4.12 Å. The real crystal's pattern can be another.", "The remaining notes are on the crystal's structure and ground state.", "r²SCAN+rVV10 can give a metal moments that are too large, or that the real one lacks, and can choose the wrong order."], "caution": "The crystal's structure or ground state is in some doubt; see the notes after the results.", "structure": {"origin_choice": 2, "cell": {"a": 4.118, "c": 8.888}, "sites": [["Fe", "2c", 0.25, 0.25, 0.4969], ["Ge", "2a", 0.75, 0.25, 0], ["As", "2c", 0.25, 0.25, 0.8326], ["O", "2b", 0.75, 0.25, 0.5]], "relaxed_in": "r²SCAN+rVV10", "starting_structure": "a calculated one from the Open Quantum Materials Database"}, "values": {"is_altermagnet": false, "largest_spin_moment_within_a_sphere_μB": 3.38}, "ground_state": {"method": "r²SCAN+rVV10", "program": "dft", "energy_above_hull_meV_per_atom": 460, "magnetic_order": "antiferromagnetic"}, "notes_on_the_results": {"notes": ["It isn't an altermagnet, since a translation takes one spin's atoms to the other's, which makes the two spins' bands the same at every k-point. None of the orders that were searched is one.", "The remaining notes are on the crystal's structure and ground state.", "In its magnetic order, a distortion strains the crystal by up to 0.4%, which is averaged out in the structure that is given."]}}